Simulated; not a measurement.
{"formula": "Mg3ZnS4", "space_group": "P-43m", "property": "self-trapping of a carrier as a small polaron", "of": {"carrier": "electron"}, "method": {"name": "r²SCAN supercell at one k-point, searched from several distortions in PBEsol, with the carrier's self-interaction avoided by taking its energy from an orbital of the distorted, neutral cell and its forces from a run with a twentieth of it, and corrected for the cell's size", "program": "VASP 6.6.1, with our DFT code for the permittivities, and pydefect 0.10.1 for the correction", "known_error": "In 34 cases in oxides and halides, of which only three were free holes, it agreed with measurement on whether a carrier traps itself."}, "notes": ["The supercell has 48 atoms, and its images lie 9.7 Å apart. In that cell, at one mean-value k-point, away from Γ, VASP relaxed one starting distortion with PBEsol, and then with r²SCAN the lowest that stayed localised. In r²SCAN, at that k-point, the undistorted cell's lowest empty orbital is 50% on S, 40% on Zn and 10% on Mg, counting only what lies within spheres about the atoms, which would miss much of it if it is s-like. The electron's level is the energy of the lowest empty orbital of the distorted, neutral cell.", "A starting distortion around a single atom was calculated for Zn, and for no other element.", "The remaining notes are on the crystal's structure and ground state.", "The gap in r²SCAN is typically 20 to 30% too narrow, by our tests."], "structure": {"cell": {"a": 5.594}, "sites": [["Mg", "3c", 0, 0.5, 0.5], ["Zn", "1a", 0, 0, 0], ["S", "4e", 0.2437, 0.2437, 0.2437]], "relaxed_in": "r²SCAN", "starting_structure": "a calculated one from the Alexandria database"}, "values": {"trapping_energy_eV": 0.0}, "ground_state": {"method": "r²SCAN", "program": "our DFT code", "energy_above_hull_meV_per_atom": 35, "magnetic_order": "none"}, "notes_on_the_results": {"notes": ["A localised electron is only metastable, and costs 0.77 eV more than a free one at the conduction-band bottom. So the trapping energy is given as 0. Its level lies 0.05 eV below that edge, and the distortion costs 0.82 eV.", "47% of its orbital is on one Zn, with 37% in all on four S nearby. The Zn's 4 bonds to S, of 2.36 Å, lengthen by 0.21 Å.", "These energies already include pydefect's correction for the cell's small size, mostly for the ions' polarisation beyond it. It lowers the electron's energy by 0.16 eV and deepens its level by 0.33 eV, but those parts depend on the supercell, and only the totals belong to the crystal. The correction uses a high-frequency permittivity of 4.1, and a static permittivity of 6.8."]}, "run_times": {"this_property": ["Our DFT code, r²SCAN single point (8 atoms, 54 k-points): 2 s on 4 vCPUs (AMD EPYC 9R45).", "Our DFT code, r²SCAN DFPT Γ-point phonons, permittivity and Born charges with their ground state (8 atoms, 54 k-points, further k-points of its own for the field's response): 38 s on 4 vCPUs (AMD EPYC).", "pydefect, finite-size charge corrections, 2 runs: 2 to 4 s each on 4 vCPUs (AMD EPYC)."]}}